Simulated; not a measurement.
{"step": "SiIOC(CH3)(CHC(CH3)(O))* → SiOC(CH3)(CHC(CH3)(O))* + I*", "face": "NiSi₂(111)", "about": "Part of a network of reactions for the thermal atomic layer deposition of NiSi2 on itself. The slab was cut from the crystal at rev-vdW-DF2's lattice (a = 5.437 Å), and is 10.9 Å thick, with its lowest 50% of atoms held and Si outermost. In rev-vdW-DF2 it had the lowest surface energy of 18 endings of 9 low-index faces that aren't polar, each in its smallest cell, at chemical potentials midway between those of the film's equilibria with its two neighbouring solids. In rev-vdW-DF2's tests of this slab with Cl, CO and an adatom, a finer k-mesh than the energies' moved an energy of adsorption by up to 0.02 eV (2.5%), a wider cell (where the site was the same) by 0.009 eV (1.1%), and more held layers by 0.01 eV (1.2%), where the percentages are of those energies' mean size.", "method": "Plane-wave PAW DFT in our DFT code. rev-vdW-DF2 made the structures and vibrations, from starts that learned potentials proposed, and r²SCAN+rVV10, optB88-vdW and RPBE are single points on those structures. optB88-vdW is close kin to rev-vdW-DF2, so their agreement shows little, and RPBE has no dispersion, so it binds large fragments too weakly. A star marks what is adsorbed. Each fragment is alone in its cell on a clean face, where a film that grows is crowded and rough. Energies are electronic, with no zero-point energy unless they say so. The slab is Ni36Si72, with its lowest 54 atoms held, in a cell of 1.15 nm² by 27.5 Å, with a dipole correction. Its k-mesh is 2×2 shifted for structures and 3×3 shifted for energies, which are extrapolated from a Gaussian smearing of 0.2 eV. Each energy had a search for lower electronic states. rev-vdW-DF2's also tested for a magnet, and the other methods have spin only where it found one. Wavenumbers are with the slab held still, so by the reduced mass the stretch of a bond to one of its atoms is too low, by up to about half where that atom is much the lighter. Reactants and products are each at their lowest found, and apart, from runs that aren't among those timed here. Atoms count as bonded within 1.22 times the sum of their covalent radii plus 0.1 Å, and hollows of different stacking aren't told apart.", "search": "The learned potential PET-MAD began 18 scans and 40 guesses with the bonds half made, and refined the lowest, which it also tried at 24 other places. Another learned potential climbed from 32 copies of the lowest tops. DFT tried 3 of the lowest paths, and a lower one may exist. Moves between sites and conformers are taken to be faster than the step. One calculator jumped between all these structures, which is the likely cause of any warning on its trajectory's energy.", "known_errors": ["Against 15 barriers of small molecules on Ru, Rh, Ir and NiAl, derived from measurements (three are those of functionals that match molecular beams, one of them RPBE), the mean absolute error was 0.41 eV (46% of the mean size) in rev-vdW-DF2, 0.50 (55%) in r²SCAN+rVV10, 0.35 (39%) in optB88-vdW and 0.16 (18%) in RPBE. On average rev-vdW-DF2 put the 7 from the gas 0.56 eV (77%) too low, the 5 splittings on the surface 0.29 eV (31%) too low and the 3 recombinations 0.28 eV (22%) too high. In rev-vdW-DF2, 29 differences between them of over 0.2 eV (0.87 on average) were 58% off, and 86% had the right sign. So rev-vdW-DF2 missed our pass mark (0.2 eV and 25%, with differences under 50% off and 85% right in sign). RPBE met it. Trends between faces are barely tested. No measured case had a halogen, a precursor or a large ligand, or was on Mo or a silicide.", "A random 162 steps were searched again on PET-MAD alone, about three times as hard and from another seed. In rev-vdW-DF2 its top was over 0.1 eV lower (about 14% of a typical barrier) in 24, and that much higher in 11. Only 10 of the lower ones were converged saddles that lead to the products, and those were at most 0.5 eV lower.", "As a test of the program alone, VASP made r²SCAN+rVV10 single points on the same structures for 1099 steps of smaller fragments without spin. Its barriers differed from our DFT code's by a mean 0.004 eV (0.6% of their mean size), and by at most 0.03."], "outcome": "The top is a saddle that was converged on DFT's forces, with a negative curvature along its mode. DFT relaxations from its two sides gave the structures before and after it. Those could stop at 0.05 eV/Å, so either may be a shelf and no true minimum.", "top_above_the_reactants_eV": {"rev-vdW-DF2": 0.26, "r²SCAN+rVV10": 0.32, "optB88-vdW": 0.25, "RPBE": 0.3, "range": "0.07 eV, 25% of their mean size (0.07 eV without RPBE)"}, "reaction_energy_eV": {"rev-vdW-DF2": -0.05, "r²SCAN+rVV10": -0.01, "optB88-vdW": -0.08, "RPBE": -0.11, "range": "0.10 eV, of values near zero (0.07 eV without RPBE)", "signs": "too near zero to tell"}, "rates": {"about": "By transition-state theory, at kT/h over the highest in free energy of the top and the two sides, with no tunnelling, diffusion or count of equivalent paths. Where two fragments meet, a constant is per site, and is to be multiplied by both coverages. The adsorbate's atoms vibrate harmonically on a rigid slab, with imaginary modes and those under 50 cm⁻¹ raised to that, which understates the entropy of what is loosely bound.", "°C": [200, 300, 400], "forward": {"rev-vdW-DF2_zero_point_change_to_the_top_eV": -0.01, "rev-vdW-DF2_prefactor_over_the_top_at_300_°C_per_s": "2.2e+12", "log10_rate_constant_per_s": {"rev-vdW-DF2": [9.7, 10.2, 10.5], "r²SCAN+rVV10": [9.0, 9.6, 10.0], "optB88-vdW": [9.8, 10.3, 10.6], "RPBE": [9.2, 9.8, 10.2], "range": [0.8, 0.7, 0.6], "range_without_RPBE": [0.8, 0.7, 0.6]}}, "backward": {"rev-vdW-DF2_zero_point_change_to_the_top_eV": 0.0, "rev-vdW-DF2_prefactor_over_the_top_at_300_°C_per_s": "1.7e+12", "log10_rate_constant_per_s": {"rev-vdW-DF2": [8.9, 9.5, 9.9], "r²SCAN+rVV10": [8.7, 9.4, 9.8], "optB88-vdW": [8.7, 9.3, 9.8], "RPBE": [7.9, 8.7, 9.2], "range": [1.0, 0.8, 0.7], "range_without_RPBE": [0.2, 0.2, 0.1]}}}, "in_rev-vdW-DF2": {"apart": {"SiIOC(CH3)(CHC(CH3)(O))*": "O to 1 Si; C to 1 Si; Si to 1 Ni and 2 Si", "SiOC(CH3)(CHC(CH3)(O))*": "O to 1 Si; C to 1 Si; Si to 1 Ni and 2 Si", "I*": "I to 1 Si"}, "along_the_path": {"before": {"eV_against_the_top_on_the_structures_mesh": -0.28, "parting_Si15–I16_Å": 2.51, "bonded": "O to 1 Si; C to 1 Si; Si to 1 Ni and 2 Si"}, "top": {"eV_against_the_top_on_the_structures_mesh": 0.0, "parting_Si15–I16_Å": 3.07, "bonded": "O to 1 Si; C to 1 Si; Si to 1 Ni and 2 Si; I to 1 Si"}, "after": {"eV_against_the_top_on_the_structures_mesh": -0.11, "parting_Si15–I16_Å": 3.89, "bonded": "O to 1 Si; C to 1 Si; Si to 1 Ni and 2 Si; I to 1 Si"}}, "at_the_top": {"bonds_to_the_slab_Å": {"O6–Si(s)": [1.7], "C9–Si(s)": [2.03], "Si15–Si(s)": [2.35, 2.41], "Si15–Ni(s)": [2.37], "I16–Si(s)": [2.74]}, "own_bonds_Å": {"C1–C5": 1.49, "C5–O6": 1.37, "C5–C7": 1.35, "C7–C9": 1.5, "C9–C10": 1.53, "C9–O14": 1.46, "O14–Si15": 1.65, "Si15–I16": 3.07}, "bader_charge_e": -1.38, "bader_charges_e": {"C1": 0.03, "C5": 0.5, "O6": -1.35, "C7": -0.02, "C9": -0.06, "C10": 0.03, "O14": -1.31, "Si15": 1.03, "I16": -0.33}, "work_function_eV": {"clean": 4.74, "with_it": 4.61}, "d_band_centre_of_the_bonded_atoms_when_clean_eV": -2.67, "largest_move_of_a_slab_atom_Å": 0.19, "wavenumbers_cm-1": "42i 41 70 78 103 107 127 150 176 220 236 250 269 296 304 333 351 433 465 511 584 633 689 788 876 883 944 1002 1017 1023 1052 1149 1171 1307 1349 1356 1407 1414 1421 1428 1619 2926 2932 2979 2992 3013 3040 3060", "structure_Å": "C1 0.00 0.00 3.26; H2 -0.19 -0.81 2.53; H3 0.87 -0.31 3.86; H4 -0.88 0.09 3.91; C5 0.30 1.27 2.54; O6 1.39 1.19 1.71; C7 -0.41 2.41 2.70; H8 -1.25 2.34 3.41; C9 -0.20 3.77 2.11; C10 -1.19 4.76 2.72; H11 -2.23 4.46 2.53; H12 -1.02 4.81 3.81; H13 -1.04 5.77 2.30; O14 1.14 4.24 2.44; Si15 2.09 5.08 1.38; I16 4.54 6.40 2.67; Si(s) 1.44 0.54 0.14; Si(s) -0.46 3.71 0.09; Ni(s) 1.42 4.79 -0.87; Si(s) 3.44 3.73 0.01; Si(s) 1.48 7.05 0.12; Si(s) 5.25 7.05 0.10"}}, "run_times": ["a search for a fragment's poses with the learned potential PET-MAD (124 atoms): 1,509 s on 16 vCPUs (AMD EPYC).", "a search for a step's saddles with the learned potential PET-MAD (124 atoms): 1,020 s on 16 vCPUs (AMD EPYC).", "rev-vdW-DF2 search for a saddle and its ends in our DFT code, with the learned potential PET-MAD choosing the steps (124 atoms): 878 s on 16 vCPUs (AMD EPYC).", "rev-vdW-DF2 relaxation of a slab in our DFT code (108 atoms): 33 s on 16 vCPUs (AMD EPYC).", "rev-vdW-DF2 single point on a slab in our DFT code, with a search for lower electronic states, 3 runs (108 to 124 atoms): 26 to 388 s each on 16 vCPUs (AMD EPYC).", "r²SCAN+rVV10 single point on a slab in our DFT code, with a search for lower electronic states, 2 runs (108 to 124 atoms): 128 to 630 s each on 16 vCPUs (AMD EPYC, Intel Xeon).", "optB88-vdW single point on a slab in our DFT code, with a search for lower electronic states, 2 runs (108 to 124 atoms): 47 to 84 s each on 16 vCPUs (AMD EPYC).", "RPBE single point on a slab in our DFT code, with a search for lower electronic states, 2 runs (108 to 124 atoms): 45 to 62 s each on 16 vCPUs (AMD EPYC, Intel Xeon).", "searches for saddles and their ends with a learned potential, and not DFT (124 atoms): 17 s on one shared H100.", "rev-vdW-DF2 force constants of an adsorbate by finite differences in our DFT code, 3 runs (124 atoms): 520 to 1,251 s each on 16 vCPUs (AMD EPYC, Intel Xeon)."]}